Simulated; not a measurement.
{"material": "amorphous HfO₂ on 4H-SiC", "family": "amorphous insulators on GaN and silicon carbide", "design": {"channel": "4H-SiC", "host": "Hf", "guest": null, "share": 0.3, "nitrogen": 0}, "what": "one periodic stack of amorphous HfO₂ and 4H-SiC(0001), with two interfaces", "formula": "Hf31C120H24O74Si120", "method": "Quenched from the melt with the learned potential PET-MAD, and partly relaxed in r²SCAN with the channel's inner planes held. The barriers use this stack's line-up, HSE06 edges for the channel, and dielectric-dependent PBE0 edges for the vibrating glass. The channel is two mirrored halves, whose backs are capped with hydrogen and face each other across a gap.", "check_against_measurements": {"summary": "Barriers for holes were compared with 18 photoemission values from three groups, mostly of simple oxides on GaN. A change of insulator within one group's values was 0.63 eV off, against 1.03 eV for predicting no change, but among the metal oxides alone it was hardly better than predicting no change. Barriers for electrons failed the same check (1.6 eV off, no better than no change), and oxynitrides, the interface's own dipole and the other properties are unchecked.", "properties": {"barrier for holes": {"bar": "missed, with an error in a change of 0.63 eV, where 0.5 was allowed and predicting no change gives 1.03", "least_change_taken_as_resolved": "0.65 eV"}}, "failed": {"barrier for electrons": "an error in a change of 1.63 eV, against a bar of 0.50 and 1.60 for predicting no change"}}, "caveats": ["The hybrid's gaps of these glasses can miss those of real films by about 2 eV either way. Silica's is 9.9 eV against a measured 8.9 (Afanas'ev and Stesmans, 2000), and MgO's barriers on GaN are 2.3 eV for holes and 0.1 for electrons, against a measured 1.2 and 2.8 (Supardan and colleagues, 2019)."], "caution": "Some of these results are doubtful; see the notes after them.", "against_photoemission": "In this design's mean, the insulator's conduction edge over the channel's valence edge is 0.43 eV above one group's measured value, and the barrier for holes is 0.51 eV above one group's measured value.", "quench_ps": 13.8, "barriers_ev": {"electrons": 1.01, "holes": 2.088}, "r2scan_gap_at_one_k_point_ev": 2.668, "largest_force_left_ev_angstrom": 0.053, "structure_from_learned_potential": {"lattice_angstrom": [[9.228, 5.328, 0.0], [-9.228, 5.328, 0.0], [0.0, 0.0, 43.824]], "sites_fractional": [["Si", 0.0001, 0.5003, 0.6251], ["Si", 0.1658, 0.8348, 0.6264], ["Si", 0.0042, 0.0035, 0.6278], ["Si", 0.169, 0.3363, 0.6224], ["Si", 0.3346, 0.6691, 0.6261], ["Si", 0.3343, 0.1701, 0.6259], ["Si", 0.502, 0.5058, 0.6231], ["Si", 0.6651, 0.835, 0.6269], ["Si", 0.4955, 0.9971, 0.625], ["Si", 0.6639, 0.3321, 0.6266], ["Si", 0.8322, 0.6691, 0.6259], ["Si", 0.8322, 0.1654, 0.6248], ["C", 0.1668, 0.6678, 0.6117], ["C", 0.3312, 0.0018, 0.6113], ["C", 0.1673, 0.1679, 0.6109], ["C", 0.334, 0.5038, 0.61], ["C", 0.4995, 0.8326, 0.6107], ["C", 0.5003, 0.3357, 0.6112], ["C", 0.6685, 0.6714, 0.6105], ["C", 0.8349, 0.9995, 0.6124], ["C", 0.6651, 0.166, 0.6116], ["C", 0.8328, 0.5002, 0.6122], ["C", 0.0003, 0.8357, 0.6121], ["C", 0.9992, 0.334, 0.6105], ["Si", 0.1669, 0.6671, 0.5682], ["Si", 0.3326, 0.0002, 0.5682], ["Si", 0.1665, 0.1661, 0.5679], ["Si", 0.3336, 0.5012, 0.5673], ["Si", 0.4999, 0.8328, 0.568], ["Si", 0.5, 0.3334, 0.568], ["Si", 0.6673, 0.6681, 0.5678], ["Si", 0.8336, 0.9993, 0.5686], ["Si", 0.6662, 0.1665, 0.5682], ["Si", 0.8331, 0.5, 0.5684], ["Si", 0.0, 0.8341, 0.5686], ["Si", 0.9996, 0.3335, 0.5675], ["C", 0.1667, 0.5, 0.5536], ["C", 0.3333, 0.8333, 0.5536], ["C", 0.1667, 1.0, 0.5536], ["C", 0.3333, 0.3333, 0.5536], ["C", 0.5, 0.6667, 0.5536], ["C", 0.5, 0.1667, 0.5536], ["C", 0.6667, 0.5, 0.5536], ["C", 0.8333, 0.8333, 0.5536], ["C", 0.6667, 1.0, 0.5536], ["C", 0.8333, 0.3333, 0.5536], ["C", 0.0, 0.6667, 0.5536], ["C", 0.0, 0.1667, 0.5536], ["Si", 0.1667, 0.5, 0.5104], ["Si", 0.3333, 0.8333, 0.5104], ["Si", 0.1667, 1.0, 0.5104], ["Si", 0.3333, 0.3333, 0.5104], ["Si", 0.5, 0.6667, 0.5104], ["Si", 0.5, 0.1667, 0.5104], ["Si", 0.6667, 0.5, 0.5104], ["Si", 0.8333, 0.8333, 0.5104], ["Si", 0.6667, 1.0, 0.5104], ["Si", 0.8333, 0.3333, 0.5104], ["Si", 0.0, 0.6667, 0.5104], ["Si", 0.0, 0.1667, 0.5104], ["C", 0.1667, 0.6667, 0.496], ["C", 0.3333, 0.0, 0.496], ["C", 0.1667, 0.1667, 0.496], ["C", 0.3333, 0.5, 0.496], ["C", 0.5, 0.8333, 0.496], ["C", 0.5, 0.3333, 0.496], ["C", 0.6667, 0.6667, 0.496], ["C", 0.8333, 0.0, 0.496], ["C", 0.6667, 0.1667, 0.496], ["C", 0.8333, 0.5, 0.496], ["C", 0.0, 0.8333, 0.496], ["C", 0.0, 0.3333, 0.496], ["Si", 0.1667, 0.6667, 0.453], ["Si", 0.3333, 0.0, 0.453], ["Si", 0.1667, 0.1667, 0.453], ["Si", 0.3333, 0.5, 0.453], ["Si", 0.5, 0.8333, 0.453], ["Si", 0.5, 0.3333, 0.453], ["Si", 0.6667, 0.6667, 0.453], ["Si", 0.8333, 0.0, 0.453], ["Si", 0.6667, 0.1667, 0.453], ["Si", 0.8333, 0.5, 0.453], ["Si", 0.0, 0.8333, 0.453], ["Si", 0.0, 0.3333, 0.453], ["C", 1.0, 0.5, 0.4387], ["C", 0.1667, 0.8333, 0.4387], ["C", 0.0, 0.0, 0.4387], ["C", 0.1667, 0.3333, 0.4387], ["C", 0.3333, 0.6667, 0.4387], ["C", 0.3333, 0.1667, 0.4387], ["C", 0.5, 0.5, 0.4387], ["C", 0.6667, 0.8333, 0.4387], ["C", 0.5, 1.0, 0.4387], ["C", 0.6667, 0.3333, 0.4387], ["C", 0.8333, 0.6667, 0.4387], ["C", 0.8333, 0.1667, 0.4387], ["Si", 1.0, 0.5, 0.3955], ["Si", 0.1667, 0.8333, 0.3955], ["Si", 0.0, 0.0, 0.3955], ["Si", 0.1667, 0.3333, 0.3955], ["Si", 0.3333, 0.6667, 0.3955], ["Si", 0.3333, 0.1667, 0.3955], ["Si", 0.5, 0.5, 0.3955], ["Si", 0.6667, 0.8333, 0.3955], ["Si", 0.5, 1.0, 0.3955], ["Si", 0.6667, 0.3333, 0.3955], ["Si", 0.8333, 0.6667, 0.3955], ["Si", 0.8333, 0.1667, 0.3955], ["C", 0.1667, 0.6667, 0.3811], ["C", 0.3333, 0.0, 0.3811], ["C", 0.1667, 0.1667, 0.3811], ["C", 0.3333, 0.5, 0.3811], ["C", 0.5, 0.8333, 0.3811], ["C", 0.5, 0.3333, 0.3811], ["C", 0.6667, 0.6667, 0.3811], ["C", 0.8333, 0.0, 0.3811], ["C", 0.6667, 0.1667, 0.3811], ["C", 0.8333, 0.5, 0.3811], ["C", 0.0, 0.8333, 0.3811], ["C", 0.0, 0.3333, 0.3811], ["H", 0.1667, 0.6667, 0.3567], ["H", 0.3333, 0.0, 0.3567], ["H", 0.1667, 0.1667, 0.3567], ["H", 0.3333, 0.5, 0.3567], ["H", 0.5, 0.8333, 0.3567], ["H", 0.5, 0.3333, 0.3567], ["H", 0.6667, 0.6667, 0.3567], ["H", 0.8333, 0.0, 0.3567], ["H", 0.6667, 0.1667, 0.3567], ["H", 0.8333, 0.5, 0.3567], ["H", 0.0, 0.8333, 0.3567], ["H", 0.0, 0.3333, 0.3567], ["Si", 0.9999, 0.5038, 0.9999], ["Si", 0.1679, 0.8429, 0.997], ["Si", 0.9973, 0.0005, 0.0004], ["Si", 0.1651, 0.3389, 0.9998], ["Si", 0.3308, 0.67, 0.0004], ["Si", 0.3334, 0.1685, 0.9997], ["Si", 0.5023, 0.5051, 0.0004], ["Si", 0.662, 0.8338, 0.0013], ["Si", 0.5011, 0.0011, 0.9996], ["Si", 0.6707, 0.3347, 0.001], ["Si", 0.8344, 0.6709, 0.001], ["Si", 0.8343, 0.1685, 0.9999], ["C", 0.1661, 0.6734, 0.0132], ["C", 0.3345, 0.0037, 0.0135], ["C", 0.167, 0.1706, 0.0134], ["C", 0.3338, 0.5033, 0.0135], ["C", 0.497, 0.8342, 0.015], ["C", 0.5007, 0.336, 0.0135], ["C", 0.6662, 0.669, 0.0151], ["C", 0.8306, 0.0, 0.0145], ["C", 0.6673, 0.1672, 0.0142], ["C", 0.8339, 0.5031, 0.0144], ["C", 0.0019, 0.8367, 0.0141], ["C", 0.9996, 0.3366, 0.0147], ["Si", 0.1666, 0.6685, 0.0569], ["Si", 0.3332, 0.0003, 0.057], ["Si", 0.1668, 0.1674, 0.0571], ["Si", 0.3333, 0.5006, 0.0573], ["Si", 0.4993, 0.8335, 0.0578], ["Si", 0.4999, 0.3336, 0.0573], ["Si", 0.6665, 0.667, 0.0579], ["Si", 0.8328, 0.9999, 0.0575], ["Si", 0.6668, 0.1665, 0.0574], ["Si", 0.8336, 0.5004, 0.0575], ["Si", 0.0009, 0.8339, 0.0573], ["Si", 0.9999, 0.3338, 0.0575], ["C", 0.1667, 0.5, 0.0717], ["C", 0.3333, 0.8333, 0.0717], ["C", 0.1667, 1.0, 0.0717], ["C", 0.3333, 0.3333, 0.0717], ["C", 0.5, 0.6667, 0.0717], ["C", 0.5, 0.1667, 0.0717], ["C", 0.6667, 0.5, 0.0717], ["C", 0.8333, 0.8333, 0.0717], ["C", 0.6667, 1.0, 0.0717], ["C", 0.8333, 0.3333, 0.0717], ["C", 0.0, 0.6667, 0.0717], ["C", 0.0, 0.1667, 0.0717], ["Si", 0.1667, 0.5, 0.1149], ["Si", 0.3333, 0.8333, 0.1149], ["Si", 0.1667, 1.0, 0.1149], ["Si", 0.3333, 0.3333, 0.1149], ["Si", 0.5, 0.6667, 0.1149], ["Si", 0.5, 0.1667, 0.1149], ["Si", 0.6667, 0.5, 0.1149], ["Si", 0.8333, 0.8333, 0.1149], ["Si", 0.6667, 1.0, 0.1149], ["Si", 0.8333, 0.3333, 0.1149], ["Si", 0.0, 0.6667, 0.1149], ["Si", 0.0, 0.1667, 0.1149], ["C", 0.1667, 0.6667, 0.1293], ["C", 0.3333, 0.0, 0.1293], ["C", 0.1667, 0.1667, 0.1293], ["C", 0.3333, 0.5, 0.1293], ["C", 0.5, 0.8333, 0.1293], ["C", 0.5, 0.3333, 0.1293], ["C", 0.6667, 0.6667, 0.1293], ["C", 0.8333, 0.0, 0.1293], ["C", 0.6667, 0.1667, 0.1293], ["C", 0.8333, 0.5, 0.1293], ["C", 0.0, 0.8333, 0.1293], ["C", 0.0, 0.3333, 0.1293], ["Si", 0.1667, 0.6667, 0.1724], ["Si", 0.3333, 0.0, 0.1724], ["Si", 0.1667, 0.1667, 0.1724], ["Si", 0.3333, 0.5, 0.1724], ["Si", 0.5, 0.8333, 0.1724], ["Si", 0.5, 0.3333, 0.1724], ["Si", 0.6667, 0.6667, 0.1724], ["Si", 0.8333, 0.0, 0.1724], ["Si", 0.6667, 0.1667, 0.1724], ["Si", 0.8333, 0.5, 0.1724], ["Si", 0.0, 0.8333, 0.1724], ["Si", 0.0, 0.3333, 0.1724], ["C", 1.0, 0.5, 0.1866], ["C", 0.1667, 0.8333, 0.1866], ["C", 0.0, 0.0, 0.1866], ["C", 0.1667, 0.3333, 0.1866], ["C", 0.3333, 0.6667, 0.1866], ["C", 0.3333, 0.1667, 0.1866], ["C", 0.5, 0.5, 0.1866], ["C", 0.6667, 0.8333, 0.1866], ["C", 0.5, 1.0, 0.1866], ["C", 0.6667, 0.3333, 0.1866], ["C", 0.8333, 0.6667, 0.1866], ["C", 0.8333, 0.1667, 0.1866], ["Si", 1.0, 0.5, 0.2298], ["Si", 0.1667, 0.8333, 0.2298], ["Si", 0.0, 0.0, 0.2298], ["Si", 0.1667, 0.3333, 0.2298], ["Si", 0.3333, 0.6667, 0.2298], ["Si", 0.3333, 0.1667, 0.2298], ["Si", 0.5, 0.5, 0.2298], ["Si", 0.6667, 0.8333, 0.2298], ["Si", 0.5, 1.0, 0.2298], ["Si", 0.6667, 0.3333, 0.2298], ["Si", 0.8333, 0.6667, 0.2298], ["Si", 0.8333, 0.1667, 0.2298], ["C", 0.1667, 0.6667, 0.2442], ["C", 0.3333, 0.0, 0.2442], ["C", 0.1667, 0.1667, 0.2442], ["C", 0.3333, 0.5, 0.2442], ["C", 0.5, 0.8333, 0.2442], ["C", 0.5, 0.3333, 0.2442], ["C", 0.6667, 0.6667, 0.2442], ["C", 0.8333, 0.0, 0.2442], ["C", 0.6667, 0.1667, 0.2442], ["C", 0.8333, 0.5, 0.2442], ["C", 0.0, 0.8333, 0.2442], ["C", 0.0, 0.3333, 0.2442], ["H", 0.1667, 0.6667, 0.2686], ["H", 0.3333, 0.0, 0.2686], ["H", 0.1667, 0.1667, 0.2686], ["H", 0.3333, 0.5, 0.2686], ["H", 0.5, 0.8333, 0.2686], ["H", 0.5, 0.3333, 0.2686], ["H", 0.6667, 0.6667, 0.2686], ["H", 0.8333, 0.0, 0.2686], ["H", 0.6667, 0.1667, 0.2686], ["H", 0.8333, 0.5, 0.2686], ["H", 0.0, 0.8333, 0.2686], ["H", 0.0, 0.3333, 0.2686], ["O", 0.5479, 0.4684, 0.835], ["Hf", 0.7922, 0.9053, 0.8758], ["Hf", 0.5451, 0.9626, 0.8164], ["O", 0.4369, 0.2088, 0.9035], ["Hf", 0.1857, 0.0969, 0.6974], ["Hf", 0.5294, 0.344, 0.9393], ["O", 0.9967, 0.0068, 0.9634], ["Hf", 0.0709, 0.8615, 0.8297], ["O", 0.1767, 0.8731, 0.9597], ["O", 0.049, 0.5012, 0.7769], ["O", 0.2956, 0.2715, 0.8503], ["Hf", 0.1119, 0.3687, 0.7554], ["O", 0.6152, 0.8037, 0.9063], ["O", 0.0131, 0.9621, 0.7978], ["O", 0.751, 0.7516, 0.7282], ["O", 0.176, 0.348, 0.6603], ["O", 0.035, 0.6011, 0.9009], ["O", 0.1408, 0.1142, 0.9104], ["O", 0.9042, 0.0761, 0.758], ["O", 0.6515, 0.3253, 0.6635], ["Hf", 0.5599, 0.2483, 0.7891], ["O", 0.5154, 0.5086, 0.9616], ["O", 0.7241, 0.8014, 0.7873], ["O", 0.0291, 0.0191, 0.6653], ["O", 0.1264, 0.2655, 0.7915], ["O", 0.3321, 0.8277, 0.7195], ["O", 0.9162, 0.3033, 0.7293], ["O", 0.3244, 0.6662, 0.9621], ["O", 0.988, 0.003, 0.8517], ["Hf", 0.5096, 0.2927, 0.8601], ["O", 0.4859, 0.6596, 0.7124], ["O", 0.3694, 0.1181, 0.722], ["Hf", 0.7311, 0.1145, 0.7482], ["O", 0.6549, 0.5133, 0.9113], ["O", 0.8276, 0.6793, 0.9641], ["O", 0.0097, 0.4939, 0.6639], ["O", 0.849, 0.7745, 0.9015], ["O", 0.1586, 0.2608, 0.7146], ["Hf", 0.3463, 0.4024, 0.8072], ["Hf", 0.531, 0.8813, 0.6942], ["Hf", 0.1397, 0.5156, 0.9307], ["O", 0.1596, 0.8238, 0.6637], ["O", 0.1765, 0.5017, 0.7111], ["O", 0.7219, 0.3973, 0.8684], ["O", 0.3104, 0.5221, 0.7668], ["O", 0.3651, 0.9176, 0.9087], ["O", 0.1568, 0.3478, 0.9619], ["O", 0.524, 0.1495, 0.8319], ["O", 0.8474, 0.1672, 0.963], ["O", 0.4781, 0.4043, 0.7097], ["Hf", 0.5765, 0.27, 0.7059], ["O", 0.0317, 0.6538, 0.7262], ["O", 0.8186, 0.6687, 0.6627], ["Hf", 0.2248, 0.6517, 0.8058], ["O", 0.7462, 0.487, 0.7157], ["O", 0.2003, 0.8507, 0.7922], ["Hf", 0.7183, 0.6147, 0.8059], ["O", 0.3103, 0.6579, 0.9053], ["Hf", 0.9992, 0.1611, 0.9373], ["Hf", 0.6732, 0.607, 0.6956], ["O", 0.4864, 0.0397, 0.7736], ["Hf", 0.2328, 0.7578, 0.8763], ["O", 0.3801, 0.2447, 0.7878], ["Hf", 0.8526, 0.591, 0.8831], ["Hf", 0.289, 0.9418, 0.7507], ["O", 0.6793, 0.2858, 0.7497], ["O", 0.4408, 0.7826, 0.789], ["Hf", 0.0015, 0.3209, 0.6871], ["O", 0.0918, 0.6738, 0.8385], ["O", 0.8472, 0.1751, 0.6621], ["Hf", 0.1603, 0.6795, 0.6932], ["O", 0.0935, 0.3428, 0.9056], ["O", 0.0061, 0.5072, 0.963], ["O", 0.6395, 0.8168, 0.9637], ["O", 0.702, 0.9434, 0.8393], ["O", 0.6192, 0.9044, 0.7383], ["O", 0.9846, 0.2398, 0.8415], ["O", 0.6253, 0.1015, 0.7078], ["Hf", 0.3427, 0.4696, 0.6932], ["O", 0.7426, 0.1227, 0.7954], ["Hf", 0.8745, 0.5102, 0.7539], ["Hf", 0.9207, 0.0933, 0.8095], ["O", 0.5011, 0.5249, 0.6602], ["Hf", 0.9098, 0.8821, 0.7565], ["Hf", 0.1061, 0.2133, 0.8709], ["O", 0.671, 0.3295, 0.9634], ["Hf", 0.5344, 0.7034, 0.7591], ["O", 0.8761, 0.0781, 0.8998], ["O", 0.3445, 0.1739, 0.9609], ["O", 0.1661, 0.9065, 0.8732], ["O", 0.3328, 0.6671, 0.6644], ["O", 0.3329, 0.1751, 0.6634], ["O", 0.1032, 0.9504, 0.7332], ["Hf", 0.2492, 0.0152, 0.9238], ["O", 0.8587, 0.7087, 0.8437], ["O", 0.5018, 0.986, 0.9627], ["O", 0.2745, 0.5264, 0.8284], ["O", 0.6542, 0.838, 0.6645], ["Hf", 0.4676, 0.8281, 0.9327], ["O", 0.3756, 0.8276, 0.8425], ["O", 0.8907, 0.6892, 0.7747], ["Hf", 0.698, 0.6973, 0.9351], ["O", 0.5378, 0.5335, 0.7802], ["O", 0.4802, 0.9777, 0.6613], ["O", 0.7434, 0.4429, 0.7959]]}, "structure_after_r2scan": {"lattice_angstrom": [[9.228, 5.328, 0.0], [-9.228, 5.328, 0.0], [0.0, 0.0, 43.824]], "sites_fractional": [["Si", 0.0008, 0.4985, 0.6252], ["Si", 0.1661, 0.8346, 0.6276], ["Si", 0.0018, 0.0001, 0.6264], ["Si", 0.1698, 0.3343, 0.6224], ["Si", 0.3365, 0.6701, 0.6261], ["Si", 0.3333, 0.1686, 0.6251], ["Si", 0.5018, 0.5015, 0.6235], ["Si", 0.6661, 0.8332, 0.626], ["Si", 0.4975, 0.9964, 0.6258], ["Si", 0.6636, 0.3299, 0.626], ["Si", 0.8325, 0.6659, 0.6256], ["Si", 0.8326, 0.1644, 0.6242], ["C", 0.1672, 0.668, 0.6125], ["C", 0.3318, 0.9999, 0.6119], ["C", 0.1664, 0.1661, 0.6104], ["C", 0.3352, 0.5032, 0.6105], ["C", 0.5005, 0.8327, 0.6106], ["C", 0.5002, 0.3334, 0.6107], ["C", 0.6682, 0.6681, 0.6108], ["C", 0.8344, 0.9985, 0.6116], ["C", 0.6653, 0.1648, 0.6114], ["C", 0.8332, 0.498, 0.6121], ["C", 0.0004, 0.8328, 0.6121], ["C", 0.0006, 0.3333, 0.6103], ["Si", 0.1669, 0.6674, 0.5685], ["Si", 0.3326, 0.9996, 0.5685], ["Si", 0.1663, 0.1659, 0.5677], ["Si", 0.334, 0.5013, 0.5676], ["Si", 0.5, 0.8329, 0.568], ["Si", 0.5, 0.3329, 0.5678], ["Si", 0.6671, 0.6673, 0.5679], ["Si", 0.8335, 0.9992, 0.5683], ["Si", 0.666, 0.1661, 0.5682], ["Si", 0.8332, 0.4994, 0.5684], ["Si", 0.0003, 0.8333, 0.5685], ["Si", 0.9998, 0.3334, 0.5675], ["C", 0.1667, 0.5, 0.5536], ["C", 0.3333, 0.8333, 0.5536], ["C", 0.1667, 1.0, 0.5536], ["C", 0.3333, 0.3333, 0.5536], ["C", 0.5, 0.6667, 0.5536], ["C", 0.5, 0.1667, 0.5536], ["C", 0.6667, 0.5, 0.5536], ["C", 0.8333, 0.8333, 0.5536], ["C", 0.6667, 1.0, 0.5536], ["C", 0.8333, 0.3333, 0.5536], ["C", 0.0, 0.6667, 0.5536], ["C", 0.0, 0.1667, 0.5536], ["Si", 0.1667, 0.5, 0.5104], ["Si", 0.3333, 0.8333, 0.5104], ["Si", 0.1667, 1.0, 0.5104], ["Si", 0.3333, 0.3333, 0.5104], ["Si", 0.5, 0.6667, 0.5104], ["Si", 0.5, 0.1667, 0.5104], ["Si", 0.6667, 0.5, 0.5104], ["Si", 0.8333, 0.8333, 0.5104], ["Si", 0.6667, 1.0, 0.5104], ["Si", 0.8333, 0.3333, 0.5104], ["Si", 0.0, 0.6667, 0.5104], ["Si", 0.0, 0.1667, 0.5104], ["C", 0.1667, 0.6667, 0.496], ["C", 0.3333, 0.0, 0.496], ["C", 0.1667, 0.1667, 0.496], ["C", 0.3333, 0.5, 0.496], ["C", 0.5, 0.8333, 0.496], ["C", 0.5, 0.3333, 0.496], ["C", 0.6667, 0.6667, 0.496], ["C", 0.8333, 0.0, 0.496], ["C", 0.6667, 0.1667, 0.496], ["C", 0.8333, 0.5, 0.496], ["C", 0.0, 0.8333, 0.496], ["C", 0.0, 0.3333, 0.496], ["Si", 0.1667, 0.6667, 0.453], ["Si", 0.3333, 0.0, 0.453], ["Si", 0.1667, 0.1667, 0.453], ["Si", 0.3333, 0.5, 0.453], ["Si", 0.5, 0.8333, 0.453], ["Si", 0.5, 0.3333, 0.453], ["Si", 0.6667, 0.6667, 0.453], ["Si", 0.8333, 0.0, 0.453], ["Si", 0.6667, 0.1667, 0.453], ["Si", 0.8333, 0.5, 0.453], ["Si", 0.0, 0.8333, 0.453], ["Si", 0.0, 0.3333, 0.453], ["C", 1.0, 0.5, 0.4387], ["C", 0.1667, 0.8333, 0.4387], ["C", 0.0, 0.0, 0.4387], ["C", 0.1667, 0.3333, 0.4387], ["C", 0.3333, 0.6667, 0.4387], ["C", 0.3333, 0.1667, 0.4387], ["C", 0.5, 0.5, 0.4387], ["C", 0.6667, 0.8333, 0.4387], ["C", 0.5, 1.0, 0.4387], ["C", 0.6667, 0.3333, 0.4387], ["C", 0.8333, 0.6667, 0.4387], ["C", 0.8333, 0.1667, 0.4387], ["Si", 1.0, 0.5, 0.3955], ["Si", 0.1667, 0.8333, 0.3955], ["Si", 0.0, 0.0, 0.3955], ["Si", 0.1667, 0.3333, 0.3955], ["Si", 0.3333, 0.6667, 0.3955], ["Si", 0.3333, 0.1667, 0.3955], ["Si", 0.5, 0.5, 0.3955], ["Si", 0.6667, 0.8333, 0.3955], ["Si", 0.5, 1.0, 0.3955], ["Si", 0.6667, 0.3333, 0.3955], ["Si", 0.8333, 0.6667, 0.3955], ["Si", 0.8333, 0.1667, 0.3955], ["C", 0.1667, 0.6667, 0.3811], ["C", 0.3333, 0.0, 0.3811], ["C", 0.1667, 0.1667, 0.3811], ["C", 0.3333, 0.5, 0.3811], ["C", 0.5, 0.8333, 0.3811], ["C", 0.5, 0.3333, 0.3811], ["C", 0.6667, 0.6667, 0.3811], ["C", 0.8333, 0.0, 0.3811], ["C", 0.6667, 0.1667, 0.3811], ["C", 0.8333, 0.5, 0.3811], ["C", 0.0, 0.8333, 0.3811], ["C", 0.0, 0.3333, 0.3811], ["H", 0.1667, 0.6667, 0.3567], ["H", 0.3333, 0.0, 0.3567], ["H", 0.1667, 0.1667, 0.3567], ["H", 0.3333, 0.5, 0.3567], ["H", 0.5, 0.8333, 0.3567], ["H", 0.5, 0.3333, 0.3567], ["H", 0.6667, 0.6667, 0.3567], ["H", 0.8333, 0.0, 0.3567], ["H", 0.6667, 0.1667, 0.3567], ["H", 0.8333, 0.5, 0.3567], ["H", 0.0, 0.8333, 0.3567], ["H", 0.0, 0.3333, 0.3567], ["Si", 0.0002, 0.5, 0.9993], ["Si", 0.1662, 0.8367, 0.9988], ["Si", 0.9975, 0.9969, 0.0007], ["Si", 0.1643, 0.3345, 0.9997], ["Si", 0.3301, 0.6659, 0.0002], ["Si", 0.3326, 0.1654, 0.0009], ["Si", 0.5014, 0.5015, 0.0004], ["Si", 0.6612, 0.8304, 0.0009], ["Si", 0.4986, 0.9971, 0.9989], ["Si", 0.6704, 0.3317, 0.0007], ["Si", 0.8338, 0.6682, 0.0007], ["Si", 0.8351, 0.1651, 0.9992], ["C", 0.1656, 0.6686, 0.0136], ["C", 0.3341, 0.0005, 0.0141], ["C", 0.1662, 0.1674, 0.0138], ["C", 0.3332, 0.4998, 0.0135], ["C", 0.4964, 0.8315, 0.0146], ["C", 0.5009, 0.3334, 0.0138], ["C", 0.6657, 0.6662, 0.0149], ["C", 0.8304, 0.9969, 0.0143], ["C", 0.6668, 0.1636, 0.0135], ["C", 0.8341, 0.5004, 0.0139], ["C", 0.0004, 0.833, 0.0146], ["C", 0.9991, 0.3334, 0.0145], ["Si", 0.1664, 0.6673, 0.057], ["Si", 0.3334, 0.9997, 0.0572], ["Si", 0.1664, 0.1669, 0.0573], ["Si", 0.3332, 0.4999, 0.0572], ["Si", 0.4991, 0.8331, 0.0575], ["Si", 0.5002, 0.3334, 0.0574], ["Si", 0.6664, 0.6666, 0.0577], ["Si", 0.8325, 0.9993, 0.0573], ["Si", 0.6667, 0.1657, 0.057], ["Si", 0.8338, 0.5001, 0.0573], ["Si", 0.0002, 0.8331, 0.0575], ["Si", 0.9996, 0.3332, 0.0573], ["C", 0.1667, 0.5, 0.0717], ["C", 0.3333, 0.8333, 0.0717], ["C", 0.1667, 1.0, 0.0717], ["C", 0.3333, 0.3333, 0.0717], ["C", 0.5, 0.6667, 0.0717], ["C", 0.5, 0.1667, 0.0717], ["C", 0.6667, 0.5, 0.0717], ["C", 0.8333, 0.8333, 0.0717], ["C", 0.6667, 1.0, 0.0717], ["C", 0.8333, 0.3333, 0.0717], ["C", 0.0, 0.6667, 0.0717], ["C", 0.0, 0.1667, 0.0717], ["Si", 0.1667, 0.5, 0.1149], ["Si", 0.3333, 0.8333, 0.1149], ["Si", 0.1667, 1.0, 0.1149], ["Si", 0.3333, 0.3333, 0.1149], ["Si", 0.5, 0.6667, 0.1149], ["Si", 0.5, 0.1667, 0.1149], ["Si", 0.6667, 0.5, 0.1149], ["Si", 0.8333, 0.8333, 0.1149], ["Si", 0.6667, 1.0, 0.1149], ["Si", 0.8333, 0.3333, 0.1149], ["Si", 0.0, 0.6667, 0.1149], ["Si", 0.0, 0.1667, 0.1149], ["C", 0.1667, 0.6667, 0.1293], ["C", 0.3333, 0.0, 0.1293], ["C", 0.1667, 0.1667, 0.1293], ["C", 0.3333, 0.5, 0.1293], ["C", 0.5, 0.8333, 0.1293], ["C", 0.5, 0.3333, 0.1293], ["C", 0.6667, 0.6667, 0.1293], ["C", 0.8333, 0.0, 0.1293], ["C", 0.6667, 0.1667, 0.1293], ["C", 0.8333, 0.5, 0.1293], ["C", 0.0, 0.8333, 0.1293], ["C", 0.0, 0.3333, 0.1293], ["Si", 0.1667, 0.6667, 0.1724], ["Si", 0.3333, 0.0, 0.1724], ["Si", 0.1667, 0.1667, 0.1724], ["Si", 0.3333, 0.5, 0.1724], ["Si", 0.5, 0.8333, 0.1724], ["Si", 0.5, 0.3333, 0.1724], ["Si", 0.6667, 0.6667, 0.1724], ["Si", 0.8333, 0.0, 0.1724], ["Si", 0.6667, 0.1667, 0.1724], ["Si", 0.8333, 0.5, 0.1724], ["Si", 0.0, 0.8333, 0.1724], ["Si", 0.0, 0.3333, 0.1724], ["C", 1.0, 0.5, 0.1866], ["C", 0.1667, 0.8333, 0.1866], ["C", 0.0, 0.0, 0.1866], ["C", 0.1667, 0.3333, 0.1866], ["C", 0.3333, 0.6667, 0.1866], ["C", 0.3333, 0.1667, 0.1866], ["C", 0.5, 0.5, 0.1866], ["C", 0.6667, 0.8333, 0.1866], ["C", 0.5, 1.0, 0.1866], ["C", 0.6667, 0.3333, 0.1866], ["C", 0.8333, 0.6667, 0.1866], ["C", 0.8333, 0.1667, 0.1866], ["Si", 1.0, 0.5, 0.2298], ["Si", 0.1667, 0.8333, 0.2298], ["Si", 0.0, 0.0, 0.2298], ["Si", 0.1667, 0.3333, 0.2298], ["Si", 0.3333, 0.6667, 0.2298], ["Si", 0.3333, 0.1667, 0.2298], ["Si", 0.5, 0.5, 0.2298], ["Si", 0.6667, 0.8333, 0.2298], ["Si", 0.5, 1.0, 0.2298], ["Si", 0.6667, 0.3333, 0.2298], ["Si", 0.8333, 0.6667, 0.2298], ["Si", 0.8333, 0.1667, 0.2298], ["C", 0.1667, 0.6667, 0.2442], ["C", 0.3333, 0.0, 0.2442], ["C", 0.1667, 0.1667, 0.2442], ["C", 0.3333, 0.5, 0.2442], ["C", 0.5, 0.8333, 0.2442], ["C", 0.5, 0.3333, 0.2442], ["C", 0.6667, 0.6667, 0.2442], ["C", 0.8333, 0.0, 0.2442], ["C", 0.6667, 0.1667, 0.2442], ["C", 0.8333, 0.5, 0.2442], ["C", 0.0, 0.8333, 0.2442], ["C", 0.0, 0.3333, 0.2442], ["H", 0.1667, 0.6667, 0.2686], ["H", 0.3333, 0.0, 0.2686], ["H", 0.1667, 0.1667, 0.2686], ["H", 0.3333, 0.5, 0.2686], ["H", 0.5, 0.8333, 0.2686], ["H", 0.5, 0.3333, 0.2686], ["H", 0.6667, 0.6667, 0.2686], ["H", 0.8333, 0.0, 0.2686], ["H", 0.6667, 0.1667, 0.2686], ["H", 0.8333, 0.5, 0.2686], ["H", 0.0, 0.8333, 0.2686], ["H", 0.0, 0.3333, 0.2686], ["O", 0.5486, 0.3595, 0.8237], ["Hf", 0.7959, 0.893, 0.8763], ["Hf", 0.546, 0.9125, 0.8144], ["O", 0.4371, 0.1865, 0.9063], ["Hf", 0.1782, 0.0488, 0.6937], ["Hf", 0.5267, 0.3364, 0.9392], ["O", 0.0001, 0.0008, 0.9636], ["Hf", 0.066, 0.7895, 0.8196], ["O", 0.1729, 0.8595, 0.9617], ["O", 0.0739, 0.4633, 0.7749], ["O", 0.3039, 0.2323, 0.8499], ["Hf", 0.1167, 0.3155, 0.7524], ["O", 0.6132, 0.7963, 0.9064], ["O", 0.0117, 0.9242, 0.7986], ["O", 0.7516, 0.7035, 0.7297], ["O", 0.1778, 0.3427, 0.6602], ["O", 0.031, 0.5794, 0.8987], ["O", 0.1385, 0.0859, 0.9102], ["O", 0.9061, 0.0397, 0.758], ["O", 0.6506, 0.3228, 0.6631], ["Hf", 0.5837, 0.213, 0.7918], ["O", 0.5136, 0.5025, 0.9617], ["O", 0.7255, 0.7499, 0.7867], ["O", 0.0209, 0.0063, 0.6637], ["O", 0.1359, 0.2148, 0.7888], ["O", 0.3373, 0.8173, 0.7204], ["O", 0.9207, 0.2787, 0.7299], ["O", 0.3232, 0.66, 0.962], ["O", 0.983, 0.9908, 0.8523], ["Hf", 0.4961, 0.2255, 0.8603], ["O", 0.4913, 0.6282, 0.7102], ["O", 0.3729, 0.088, 0.7164], ["Hf", 0.7305, 0.0739, 0.7483], ["O", 0.6468, 0.5028, 0.9116], ["O", 0.8273, 0.6766, 0.9637], ["O", 0.0144, 0.4914, 0.6638], ["O", 0.8422, 0.7538, 0.9], ["O", 0.1588, 0.2228, 0.7126], ["Hf", 0.3534, 0.3378, 0.8002], ["Hf", 0.529, 0.8581, 0.6932], ["Hf", 0.1413, 0.5017, 0.9301], ["O", 0.1629, 0.8319, 0.6662], ["O", 0.1833, 0.4819, 0.7098], ["O", 0.7012, 0.3602, 0.8725], ["O", 0.3252, 0.4511, 0.7582], ["O", 0.3433, 0.8949, 0.9075], ["O", 0.1576, 0.3393, 0.9618], ["O", 0.5252, 0.0901, 0.8332], ["O", 0.8519, 0.162, 0.9623], ["O", 0.4899, 0.3744, 0.7103], ["Hf", 0.5821, 0.236, 0.7048], ["O", 0.0323, 0.6214, 0.726], ["O", 0.8226, 0.6591, 0.6626], ["Hf", 0.2392, 0.6017, 0.8043], ["O", 0.7585, 0.4498, 0.7153], ["O", 0.2169, 0.8072, 0.7892], ["Hf", 0.7269, 0.5652, 0.8035], ["O", 0.3109, 0.6439, 0.9052], ["Hf", 0.0009, 0.1507, 0.9366], ["Hf", 0.6784, 0.5659, 0.6951], ["O", 0.5081, 0.0006, 0.7733], ["Hf", 0.2281, 0.7306, 0.8725], ["O", 0.3808, 0.1581, 0.7798], ["Hf", 0.8385, 0.5598, 0.8842], ["Hf", 0.3102, 0.9503, 0.7529], ["O", 0.6775, 0.2467, 0.7497], ["O", 0.4474, 0.7309, 0.7864], ["Hf", 0.0056, 0.3168, 0.686], ["O", 0.1025, 0.6153, 0.8351], ["O", 0.8481, 0.1742, 0.6614], ["Hf", 0.1715, 0.6727, 0.6942], ["O", 0.1071, 0.3289, 0.9049], ["O", 0.01, 0.5012, 0.9623], ["O", 0.6367, 0.8114, 0.9634], ["O", 0.7101, 0.911, 0.8372], ["O", 0.6244, 0.866, 0.7369], ["O", 0.0086, 0.2317, 0.8384], ["O", 0.6395, 0.0747, 0.7075], ["Hf", 0.3448, 0.4292, 0.6949], ["O", 0.751, 0.0969, 0.7959], ["Hf", 0.8896, 0.463, 0.7522], ["Hf", 0.9277, 0.0658, 0.8106], ["O", 0.501, 0.5044, 0.6609], ["Hf", 0.913, 0.8463, 0.7569], ["Hf", 0.1159, 0.1935, 0.8696], ["O", 0.6702, 0.3267, 0.9631], ["Hf", 0.5443, 0.6576, 0.7561], ["O", 0.8763, 0.0682, 0.8998], ["O", 0.3431, 0.1704, 0.9624], ["O", 0.1706, 0.8716, 0.8583], ["O", 0.3398, 0.6786, 0.6642], ["O", 0.3262, 0.1733, 0.6625], ["O", 0.1076, 0.9237, 0.7341], ["Hf", 0.2555, 0.0074, 0.9285], ["O", 0.8516, 0.6498, 0.8427], ["O", 0.4899, 0.979, 0.9616], ["O", 0.3083, 0.4766, 0.8211], ["O", 0.6571, 0.8337, 0.6632], ["Hf", 0.4616, 0.8184, 0.9319], ["O", 0.3834, 0.775, 0.8416], ["O", 0.9139, 0.6598, 0.7776], ["Hf", 0.694, 0.6885, 0.935], ["O", 0.5488, 0.4821, 0.7772], ["O", 0.4875, 0.9795, 0.6624], ["O", 0.7753, 0.4081, 0.7939]]}, "definitions": "The barrier for holes is the channel's valence edge less the insulator's, and that for electrons is the insulator's conduction edge less the channel's. By our own rule, the glass's valence edge passes over one filled level for every 20 anions, which in oxides usually puts it 0.2 to 0.7 eV under the highest, and with nitrogen can put it further. Its conduction edge passes over up to as many empty levels that are spread over fewer than ten atoms.", "notes_on_the_results": {"known_limit": "Against 12 measured cases on GaN and SiC, ten of this method's conduction edges were within about 0.8 eV, as often high as low. MgO's was about 3 eV too low, and that of an oxide of Al and Ti 1.5 eV too high. So a change in the barrier for electrons between insulators was no better than predicting none. "}, "run_times": ["r²SCAN and HSE06 on the channel's crystal (8 atoms): 8 s on 16 vCPUs (Intel Xeon).", "melt, quench and vibrations of the glass with PET-MAD, 6 runs (99 atoms): 858 to 1,550 s each on 4 vCPUs (AMD EPYC, Intel Xeon).", "r²SCAN relaxation of the glass in the DFT code, 6 runs (99 atoms): 121 to 575 s each on 16 vCPUs (AMD EPYC, Intel Xeon).", "levels of the glass in the DFT code, once with HSE06 and twice with dielectric-dependent PBE0, 6 runs (99 atoms): 457 to 883 s each on 16 vCPUs (AMD EPYC, Intel Xeon).", "melt and quench of the insulator on the channel with PET-MAD, 10 runs (273 atoms): 792 to 1,488 s each on 16 vCPUs (AMD EPYC, Intel Xeon).", "r²SCAN relaxation of the stack in the DFT code, 10 runs (369 atoms): 219 to 499 s each on 16 vCPUs (AMD EPYC)."]}